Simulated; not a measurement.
{"formula": "EuFe2Si2", "space_group": "I4/mmm", "property": "Mössbauer parameters", "of": {"nucleus": "151Eu"}, "method": {"name": "r²SCAN", "program": "dft", "known_error": "In our tests its isomer shifts missed 26 measured ones by 1.3 mm/s on average, of a range of 14."}, "notes": ["The parameters are for atoms at rest. Velocities are for the γ ray of 21.54 keV. The coupling is eQVzz, for the ground level's tabulated quadrupole moment Q of +903 mb (Stone, IAEA, INDC(NDS)-0833, 2021).", "The isomer shift is against EuF₃, from the density at the nucleus by a straight line that is fitted to the measured shifts of 26 sites. It spreads the shifts of Eu(II) about half as widely again as they are measured. For Eu(III) it has held only in oxides and a fluoride. Beside Cl and Br, r²SCAN left that ion partly divalent, and its shift 4 mm/s too low. We haven't compared this nucleus's calculated couplings with measured ones.", "Spin–orbit coupling is left out, which can move the gradients at and beside Eu. In our tests it moved some heavy elements' by next to nothing, and Bi's in Bi₂Se₃ by over half.", "The gradients are those of the magnetic state, whose order, uneven filling of the orbitals or slight distortion can give a site a gradient or an asymmetry that the structure's symmetry forbids.", "In a metal, Eu that is really trivalent or of intermediate valence can come out too nearly divalent, with a shift that is several mm/s too low.", "The remaining notes are on the crystal's structure and ground state.", "r²SCAN puts Eu's filled 4f levels too high, which narrows the gap of a compound of divalent Eu or closes it, and its volume can be 5% too small. It also binds trivalent Eu too weakly, by about 0.6 eV for each Eu atom beyond its usual error, in our test against measurement. r²SCAN puts the magnetic metals Cr, Fe and Co too low in energy beside many of their compounds, so one that has been made can seem unstable, most of all where that element is among its competing phases.", "r²SCAN can give a metal moments that are too large, or that the real one lacks, and can choose the wrong order."], "caution": "The crystal's structure or ground state is in some doubt; see the notes after the results.", "values": {"sites": {"Eu": {"isomer_shift_mm_per_s": -5.9, "quadrupole_coupling_mm_per_s": -7.47, "Vzz_1e21_V_per_m2": -5.94, "asymmetry": 0.05, "Vzz_axis": "at 72° to its shortest bond (to Si)"}}}, "structure": {"cell": {"a": 3.953, "c": 10.437}, "sites": [["Eu", "2a", 0, 0, 0], ["Fe", "4d", 0, 0.5, 0.25], ["Si", "4e", 0, 0, 0.3778]], "relaxed_in": "r²SCAN", "starting_structure": "a calculated one from the Materials Project"}, "ground_state": {"method": "r²SCAN", "program": "dft", "energy_above_hull_meV_per_atom": 32, "magnetic_order": "antiferromagnetic", "kind_of_order_is_decided_in_this_method": false}, "notes_on_the_results": {"notes": ["No hyperfine field is given, since in our tests at Eu and Gd its contact part was 3 to 8 times the whole measured field.", "The remaining notes are on the crystal's structure and ground state.", "The magnetic order is undecided, since the lowest states are too close to rank with confidence.", "In its magnetic order, a distortion strains the crystal by up to 1.6% and shifts atoms by up to 0.09 Å, which is averaged out in the structure that is given."]}, "run_times": {"this_property": ["r²SCAN single point with electric field gradients, 2 runs (10 atoms, spin-polarised): 2.0 min (1,152 k-points) and 4.2 min (2,880 k-points) on 16 vCPUs (AMD EPYC)."]}}